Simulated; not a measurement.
{"formula": "MnFeIr6", "space_group": "P4/mmm", "property": "relaxed structure and formation energy", "method": {"name": "r²SCAN", "program": "dft", "known_error": "On magnetic metals in our tests, it missed measured formation enthalpies by 0.08 eV per atom and volumes by 2% on average. Its competing phases and elements may have used any of our builds. Put on one zero, their energies agreed within 0.13 meV per atom in nine of ten, but about one magnetic run in fifty ended in another state."}, "notes": ["A learned potential took the relaxation's first steps, and DFT finished it. No distortion of lower symmetry was looked for, except any that an order of spins or orbitals brings, so the crystal may be unstable against one.", "The values with spin–orbit coupling rest on a further run, with no atom moved and the spins started along c. All the others leave it out.", "The hull is built from a list of measured and predicted phases of these elements, in the same method. Most of those were relaxed by a learned potential and then loosely by DFT, which in a few left the potential's cell as it was.", "In our tests the cohesive energies of 22 transition metals missed by 0.4 eV per atom on average, and a compound carries its elements' errors in proportion.", "The states at the Fermi level are averaged over about 0.1 eV.", "A label such as Ir1 counts that element's sites, in the structure's order.", "The formation energy is relative to antiferromagnetic δ-Mn (lower in r²SCAN than its usual form), ferromagnetic bcc Fe and fcc Ir.", "Our list of phases has no other structure of this formula, so none was compared.", "r²SCAN puts the magnetic metals Cr, Fe and Co too low in energy beside many of their compounds, so one that has been made can seem unstable, most of all where that element is among its competing phases. In our tests, the formation energies of CoSb, Co₂P, Zr₂Co, HfCo₂, FeGe, FeSi and Cr₃Si lay about 0.1 to 0.2 eV per atom above measured ones, but those of Pt's alloys with Cr or Fe (CrPt₃, FePt, FePt₃ and Fe₃Pt) lay about as far below.", "r²SCAN can give a metal moments that are too large, or that the real one lacks, and can choose the wrong order."], "values": {"formation_energy_eV_per_atom": -0.163, "energy_above_hull_meV_per_atom": 22, "cohesive_energy_eV_per_atom": 6.49, "band_gap_eV": 0.0, "states_at_fermi_level_per_eV_per_atom": 0.85, "unenhanced_sommerfeld_coefficient_mJ_per_K2_per_mol_of_atoms": 2.0, "density_g_per_cm3": 18.92, "volume_Å3_per_atom": 13.87, "magnetic_order": "ferrimagnetic", "kind_of_order_is_decided_in_this_method": true, "net_moment_μB_per_formula_unit": 0.71, "formation_energy_with_spin_orbit_eV_per_atom": -0.168, "band_gap_with_spin_orbit_eV": 0.0, "states_at_fermi_level_with_spin_orbit_per_eV_per_atom": 0.86, "dimensions_of_bonding": 3, "is_polar": false, "nearest_neighbours_Å": {"Fe–Ir": 2.69, "Ir–Ir": 2.69, "Mn–Ir": 2.7}, "neighbours": {"Mn": "12 Ir at 2.70 Å [cuboctahedron]", "Fe": "12 Ir (8 at 2.69 and 4 at 2.70 Å) [cuboctahedron]", "Ir1": "4 Mn at 2.70 Å and 8 Ir at 2.70 Å [cuboctahedron]", "Ir2": "8 Ir at 2.69 Å and 4 Fe at 2.70 Å [cuboctahedron]", "Ir3": "2 Fe at 2.69 Å, 8 Ir (2 at 2.69 and 6 at 2.70 Å) and 2 Mn at 2.70 Å [cuboctahedron]"}, "shortest_distances_of_other_pairs_Å": {"Mn–Fe": 3.81, "Mn–Mn": 3.82, "Fe–Fe": 3.82}, "lowest_mixture_of_other_formulas": [{"formula": "MnIr7", "space_group": "Fm-3m", "share_of_atoms": 0.667, "formation_energy_eV_per_atom": -0.144, "structure_is_from": "Alexandria"}, {"formula": "FeIr", "space_group": "Pm-3m", "share_of_atoms": 0.25, "formation_energy_eV_per_atom": -0.2, "structure_is_by_analogy": true}, {"formula": "MnIr", "space_group": "P4/mmm", "share_of_atoms": 0.083, "formation_energy_eV_per_atom": -0.471, "structure_is_by_analogy": true}], "energy_above_that_mixture_meV_per_atom": 22}, "structure": {"cell": {"a": 3.816, "c": 7.617}, "sites": [["Mn", "1a", 0, 0, 0], ["Fe", "1b", 0, 0, 0.5], ["Ir", "1c", 0.5, 0.5, 0], ["Ir", "1d", 0.5, 0.5, 0.5], ["Ir", "4i", 0, 0.5, 0.2517]], "relaxed_in": "r²SCAN", "before_relaxation": {"source": "a calculated one from the Alexandria database", "space_group": "P4/mmm", "cell": {"a": 3.828, "c": 7.637}, "sites": [["Mn", "1a", 0, 0, 0], ["Fe", "1b", 0, 0, 0.5], ["Ir", "1c", 0.5, 0.5, 0], ["Ir", "1d", 0.5, 0.5, 0.5], ["Ir", "4i", 0, 0.5, 0.2491]]}}, "run_times": {"relaxation_and_ground_state": ["The learned potential PET-OMat, first guess at the structure, which DFT may not use (8 atoms): 8 s on 4 vCPUs (Intel Xeon).", "r²SCAN single point, 11 runs (spin-polarised): from 11 s (8 atoms, 72 k-points) to 40 s (16 atoms, 200 k-points, light settings) on 4 vCPUs (AMD EPYC), summing to 4.0 min.", "r²SCAN single point, 5 runs (spin-polarised, light settings): from 13 s (16 atoms, 192 k-points) to 22 s (32 atoms, 100 k-points) on 16 vCPUs (AMD EPYC), summing to 88 s.", "r²SCAN relaxation, 2 runs (8 atoms, spin-polarised): 9 s (810 k-points, 4 steps) and 16 s (384 k-points, 6 steps) on 16 vCPUs (AMD EPYC).", "r²SCAN single point with band energies (8 atoms, 810 k-points, bands at 175 k-points, spin-polarised): 16 s on 16 vCPUs (AMD EPYC).", "r²SCAN single point with density of states (8 atoms, 216 k-points, 1,728-point k-mesh for the density of states, spin-polarised): 12 s on 16 vCPUs (AMD EPYC).", "r²SCAN+SOC single point with density of states (8 atoms, 216 k-points, 1,728-point k-mesh for the density of states): 18 s on 16 vCPUs (AMD EPYC).", "Together these used 59 vCPU-minutes."]}}